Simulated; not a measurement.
{"formula": "AgGaSe2", "space_group": "I-42d", "property": "relaxed structure and ground state", "method": {"name": "revPBE+D3", "program": "dft", "in_general": "The crystal is relaxed with density functional theory in a plane-wave PAW code, using revPBE+D3, with spin. That is revPBE, a GGA functional, with the D3(BJ) correction for dispersion forces. DFT starts from a learned potential's guess (PET-MAD or PET-OMat) where that lies near the starting structure, and from the starting structure too where the guess goes far. A few collinear magnetic orders are tried wherever a moment survives, and the relaxation keeps the starting symmetry unless such an order lowers it. All this is at 0 K, for perfectly ordered crystals, without zero-point energy, spin–orbit coupling or a Hubbard U."}, "values": {"volume_Å3_per_atom": 24.32, "density_g_per_cm3": 5.73, "formation_energy_eV_per_atom": -0.361, "band_gap_eV": 0.47, "least_direct_gap_eV": 0.47, "magnetic_order": "none"}, "structure": {"cell": {"a": 5.982, "c": 10.872}, "sites": [["Ag", "4a", 0, 0, 0], ["Ga", "4b", 0, 0, 0.5], ["Se", "8d", 0.2782, 0.25, 0.125]], "relaxed_in": "revPBE+D3", "starting_structure": "a measured one from the Crystallography Open Database", "before_relaxation": {"space_group": "I-42d", "cell": {"a": 5.973, "c": 10.88}, "sites": [["Ag", "4a", 0, 0, 0], ["Ga", "4b", 0, 0, 0.5], ["Se", "8d", 0.27, 0.25, 0.125]]}}, "measured": ["Measured at an unlisted temperature: a = 5.973 Å and c = 10.880 Å (Hahn et al., Zeitschrift für anorganische und allgemeine Chemie, 1953; COD 1509351). The relaxed volume is 0.2% larger. In the measured cell, the relaxed fractional coordinates put every atom within 0.05 Å of its measured place."], "notes_on_the_results": {"notes": ["Relaxed AgGaSe₂: space group I-42d, 8 atoms in the primitive cell, 24.32 Å³ per atom, 5.73 g/cm³", "Neighbours: Ag has 4 Se at 2.62 Å [AgSe₄ tetrahedron, angles 106 to 117°]. Ga has 4 Se at 2.42 Å [GaSe₄ tetrahedron]. Se has 2 Ga at 2.42 Å and 2 Ag at 2.62 Å.", "Formation energy: −0.361 eV per atom, from fcc Ag (space group Fm-3m), α-Ga (space group Cmce) and trigonal Se (space group P3_121).", "Magnetism: no moments survive from a start with parallel spins.", "Band gap (revPBE+D3): 0.47 eV, direct, at Γ."]}, "run_times": {"this_calculation": ["revPBE+D3 single point, 3 runs (8 atoms): from 9 s (256 k-points) to 20 s (200 k-points) on 4 vCPUs (Intel Xeon), summing to 41 s.", "revPBE+D3 relaxation (8 atoms, 5×5×5 k-mesh, 4 steps): 27 s on 4 vCPUs (Intel Xeon).", "revPBE+D3 single point with band energies, 2 runs (8 atoms, 147 k-points): 8 s (bands at 3 k-points) and 19 s (bands at 70 k-points) on 4 vCPUs (Intel Xeon).", "s-dftd3, D3 dispersion energies at several volumes (8 atoms): 2 s on 4 vCPUs (AMD EPYC).", "Together these used 6.5 vCPU-minutes."]}}